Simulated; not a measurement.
{"formula": "Sb", "space_group": "R-3m", "property": "core-level binding energy in X-ray photoemission", "of": {"line": "Sb 3d5/2"}, "method": {"name": "HSE06 without the valence electrons' spin–orbit coupling, with a core electron lifted to the Fermi level on one atom in a supercell of 32 atoms, and the valence electrons relaxed (ΔSCF)", "program": "dft", "known_error": "In our tests without moments, this calculation in HSE06 put 15 measured lines of elements past Ti too low by 0.4 to 2.8 eV, so only differences between one element's crystals should be set against measurements."}, "notes": ["The energies are the calculation's own, with no measured line to set their scale. In the supercell, the DFT code's search for a lower state of the electrons was off. Satellites, vibrations and surfaces are left out."], "values": {"binding_energy_from_the_fermi_level_eV": 525.65, "counted_from": "the Fermi level"}, "structure": {"cell": {"a": 4.327, "c": 11.343}, "sites": [["Sb", "6c", 0, 0, 0.2332]], "relaxed_in": "r²SCAN+rVV10", "starting_structure": "a measured one from the Crystallography Open Database"}, "ground_state": {"method": "r²SCAN+rVV10", "program": "dft", "energy_above_hull_meV_per_atom": 0, "magnetic_order": "none"}, "notes_on_the_results": {"notes": ["The same calculation in plain r²SCAN gives 528.12 eV. Part of that difference is the core's own, and alike in all of the element's crystals.", "The energies include −0.13 eV, by which a finer search of the k-points moves their zero in the ground state's own functional.", "Its levels on this calculation's k-points leave a gap of 0.3 eV, above which the hole's electron has to lie, so the energies may be too high."]}, "run_times": {"this_property": ["HSE06 single point (2 atoms, 432 k-points): 9 s on 16 vCPUs (AMD EPYC).", "HSE06 ΔSCF core-level binding energy from a ground state and a spin-polarised core-hole run (32 atoms, 3×3×3 k-mesh): 34 min on 32 vCPUs (Intel Xeon).", "r²SCAN+rVV10 single point (2 atoms, 432 k-points): 5 s on 4 vCPUs (AMD EPYC).", "r²SCAN single point (2 atoms, 432 k-points): 3 s on 4 vCPUs (AMD EPYC).", "r²SCAN ΔSCF core-level binding energy from a ground state and a spin-polarised core-hole run (32 atoms, 3×3×3 k-mesh): 79 s on 16 vCPUs (AMD EPYC).", "Together these used 18 vCPU-hours."]}}